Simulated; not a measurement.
{"formula": "Mg3Ta2O8", "space_group": "C2/c", "property": "spin–orbit splittings at the band edges", "method": {"name": "r²SCAN with spin–orbit coupling", "program": "dft", "known_error": "In our tests on 11 semiconductors with no atom heavier than tellurium, r²SCAN's split-off energies were typically 5% under the measured ones (in Carrier and Wei, arXiv:cond-mat/0403409), while its gaps are usually too narrow, and its spin splittings have had only one test against measurement (Sakano et al., arXiv:1205.3005)."}, "notes": ["The bands, and so the gap, were made self-consistent with spin–orbit coupling, with no atom moved.", "The crystal has an inversion, which with time reversal keeps every level twofold, so no band's spins are split.", "Coordinates of k are in the reciprocal axes of the conventional cell.", "The remaining notes are on the crystal's structure and ground state.", "In a wide-gap oxide of Ti, V, Nb, Ta, Mo or W, the gap in r²SCAN is typically 0 to 15% below the measured edge of absorption, by our tests."], "caution": "The crystal's structure or ground state is in some doubt; see the notes after the results.", "values": {"r²SCAN_gap_without_the_coupling_eV": 5.11, "r²SCAN_gap_with_the_coupling_eV": 5.08, "valence_top_at": "near k = (0.04, 0, 0.29)", "conduction_bottom_at": "near k = (0, 0.42, 0.17)", "valence_spin_splitting_meV": 0, "valence_spin_splitting_coefficient_α_eV_Å": 0, "conduction_spin_splitting_meV": 0, "conduction_spin_splitting_coefficient_α_eV_Å": 0}, "structure": {"cell": {"a": 8.895, "b": 8.407, "c": 9.479, "beta": 115.39}, "sites": [["Mg", "4e", 0, 0.2439, 0.25], ["Mg", "8f", 0.1576, 0.4708, 0.9941], ["Ta", "8f", 0.0821, 0.1421, 0.6271], ["O", "8f", 0.0358, 0.1002, 0.105], ["O", "8f", 0.0579, 0.3624, 0.582], ["O", "8f", 0.1488, 0.1423, 0.8548], ["O", "8f", 0.1966, 0.383, 0.3506]], "relaxed_in": "r²SCAN", "starting_structure": "a guess, made by putting other elements into another crystal's structure, and relaxing or resizing it with learned potentials"}, "ground_state": {"method": "r²SCAN", "program": "dft", "energy_above_hull_meV_per_atom": 57, "magnetic_order": "none"}, "notes_on_the_results": {"notes": ["Without the coupling, neither edge is a threefold level that lies clear of the other bands, so no split-off energy is given.", "The remaining notes are on the crystal's structure and ground state.", "Learned potentials relaxed some other structures of this formula and put them higher, and DFT didn't calculate them, so one may still be lower."]}, "run_times": {"this_property": ["r²SCAN+SOC single point with band energies (26 atoms, 32 k-points, with a search for the band edges over many further k-points): 23 s on 16 vCPUs (AMD EPYC)."]}}